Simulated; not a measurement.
{"formula": "La3PdCu3", "space_group": "Imm2", "property": "Bader charges", "method": {"name": "r²SCAN, with Bader's analysis of the density", "program": "our DFT code", "known_error": "In our tests on over 100 crystals, our DFT code's and VASP's mean charges of an element differed by 0.01 e in the median, and by about 0.3 e at most, in perchlorates, where our DFT code's match a calculation with all the electrons."}, "notes": ["Sites are numbered by element in the order of the structure's list, and are given only where an element's atoms differ by 0.05 e or more.", "A Bader charge is not an oxidation state: in a salt it's usually smaller, and in an alloy it also counts how the atoms share the space.", "Our own script averages the atoms' charges, and gives any maximum of the density on a bond between two like atoms of a non-metal or metalloid to those atoms.", "Electrons between the atoms, as in an electride, count as an atom's unless the density has a maximum there."], "caution": "The crystal's structure or ground state is in some doubt; see the notes after the results.", "values": {"mean_charges_e": {"La": 1.25, "Pd": -1.14, "Cu": -0.87}, "charges_of_unlike_sites_e": {"La1": 1.15, "La2": 1.11, "La3": 1.5, "Cu1": -0.92, "Cu2": -1.03, "Cu3": -0.68}, "mean_basin_volumes_Å3": {"La": 25.5, "Pd": 23.9, "Cu": 22.0}}, "structure": {"cell": {"a": 3.949, "b": 4.344, "c": 19.404}, "sites": [["La", "2a", 0, 0, 0], ["La", "2a", 0, 0, 0.365], ["La", "2b", 0, 0.5, 0.1802], ["Pd", "2b", 0, 0.5, 0.6173], ["Cu", "2a", 0, 0, 0.5422], ["Cu", "2a", 0, 0, 0.8135], ["Cu", "2b", 0, 0.5, 0.7488]], "relaxed_in": "r²SCAN", "starting_structure": "a calculated one from the Alexandria database"}, "ground_state": {"method": "r²SCAN", "program": "our DFT code", "energy_above_hull_meV_per_atom": 40, "magnetic_order": "ferromagnetic", "kind_of_order_is_decided_in_this_method": false}, "notes_on_the_results": {"notes": ["The remaining notes are on the crystal's structure and ground state.", "The magnetic order is undecided, since the lowest states are too close to rank with confidence. DFT often gives a metal weak moments that the real one lacks, so this one's may not be real."]}, "run_times": {"this_property": ["Our DFT code, r²SCAN single point with Bader charges (7 atoms, 560 k-points, spin-polarised): 82 s on 16 vCPUs (AMD EPYC)."]}}